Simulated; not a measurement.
{"film": "amorphous Si₃N₄", "guest": "Pd", "method": "Plane-wave PAW DFT in our DFT code, at Γ, in fixed periodic cells with one added atom of the guest. Many starts were proposed by a learned potential, and r²SCAN found every structure here, with a cutoff of 330 eV, coarse grids and a held total spin. Energies are single points at those structures, with a free spin and the program's search for lower electronic states, in r²SCAN, r²SCAN+rVV10 and PBEsol at 570 eV, and in HSE06 and DD-PBE0 at 510 eV. (The cutoffs are smooth, and the program's warnings quote their upper ends, 10% higher.) Another method may prefer another site, spin or path than r²SCAN's. DD-PBE0 is PBE0 with 1/ε∞ of exact exchange, here 0.24. A full shell with a wide gap was tested for a magnetic state only in r²SCAN. There is no spin–orbit coupling, and no thermal or zero-point term. A cell's highest filled and lowest empty Kohn–Sham levels are given where they lie at the guest, shifted for its images, which can put them outside the gap.", "cells": "The film is modelled by 6 periodic cells, with no surface, which were chosen from 32 for a low energy, a wide gap and few dangling bonds. First learned NEP potentials quenched them from the melt at a median rate of about 20 K/ps and a chosen density, with springs against gas molecules, and the learned PET-MAD-S 1.6 annealed those. r²SCAN, in an earlier build of our DFT code, then aged each by keeping whichever of over 100 local disturbances lowered it, and r²SCAN+rVV10 relaxed it to zero stress. This record uses 4 of them.", "check_against_measurements": "We found no measured energy of solution or charge level to check these against. Ten ions' bonds in silica, two silicate glasses and As₂Se₃ were a mean of 3.7% from those in X-ray absorption, and mostly too long, which missed our mark of 3%. The measured ions have compensating charges nearby, which these lack, and six are in a glass of another composition.", "known_errors": "Cells scatter by a median 0.14 eV, and in 10 trials another seed's first search moved the stablest energy by a mean of 0.15 eV (each about 6% of a typical one), and at worst by 0.65 eV. In cells four times as large, 9 energies at charge +1 moved by a mean of 0.02 eV (about 1%), 16 at +2 by 0.10 eV (2%), and 10 at higher charges by 0.25 eV (5%), and at worst by 0.53 eV. About a tenth of charged sites have a potential that is centred away from the guest, and can be further off. VASP's r²SCAN, at the same structures, differed from 21 energies of solution by a mean of 0.04 eV (1.5%). A search twice as hard found a site over 0.1 eV lower for 16 of 81 charges, and ended that much higher for 3. Real films have rarer and deeper sites, and other defects, than a few small cells do, and their density may differ.", "film_alone": {"atoms_in_a_cell": {"N": 64, "Si": 48}, "density_g_per_cm3": 3.08, "r²SCAN_permittivity_at_Γ_as_a_median_of_three_cells": {"static": 8.44, "optical": 4.11}, "gap_at_Γ_eV": {"r²SCAN": 3.44, "r²SCAN+rVV10": 3.4, "PBEsol": 2.91, "HSE06": 4.31, "DD-PBE0": 4.98}, "flaws_summed_over_these_cells": {"N with 4 bonds": 14, "N with 2 bonds": 8, "Si with 5 bonds": 6}}, "definitions": "An energy of solution is that of moving one atom from its own crystal (fcc Pd, relaxed in each semilocal method on a dense mesh), or from the vacuum, to the lowest site found in a cell. Any electrons go to or from the middle of that method's gap. A real contact sets another Fermi level, and each eV higher adds the charge × 1 eV, so a negative energy needn't mean that the metal dissolves. A charge is the whole cell's, and needn't be the guest's oxidation state. Its images are corrected by Kumagai and Oba's scheme. Charges from −1 to +2 were tried. A learned potential relaxed over 100 starts in a cell, in its voids and its bonds, and at each charge r²SCAN relaxed the lowest few and some others. In cell 4 r²SCAN also started from low sites found there for Pd and V. In cell 2 r²SCAN also started from low sites found there for Pt. The guest replaces no atom, so a slow reaction with the film could end lower. A charge has values only if r²SCAN leaves no loose electron, hole or spin in the film in at least half of the cells, though the film's own bonds may take up or give a pair of electrons. A level under 0 or over the gap lies in a band. Two of the film's atoms count as bonded up to 0.33 Å over their covalent radii's sum, unless both are Si, Ge, B or P and they share two or more N, O or C neighbours. A bond is listed as broken or made only if their distance also changes by over 0.5 Å, and a metal's contacts with metals, Si or Ge aren't listed.", "stablest_charge_at_mid-gap": {"r²SCAN": "0", "r²SCAN+rVV10": "0", "PBEsol": "0", "HSE06": "0", "DD-PBE0": "0"}, "its_mean_energy_of_solution_eV": {"from_its_crystal": {"r²SCAN": 0.96, "r²SCAN+rVV10": 0.87, "PBEsol": 0.99}, "from_the_free_atom": {"r²SCAN": -3.13, "r²SCAN+rVV10": -3.57, "PBEsol": -3.45, "HSE06": -2.28, "DD-PBE0": -2.29}}, "references'_moments_μB": {"an_atom_of_its_crystal": {"r²SCAN": 0.4, "r²SCAN+rVV10": 0.4, "PBEsol": 0.2}}, "mean_charge_levels_over_the_valence_edge_eV": {"r²SCAN": {"+2/+1": 0.45, "+1/0": 0.61, "0/−1": 2.41}, "r²SCAN+rVV10": {"+2/+1": 0.45, "+1/0": 0.6, "0/−1": 2.4}, "PBEsol": {"+2/+1": 0.4, "+1/0": 0.51, "0/−1": 2.12}, "HSE06": {"+2/+1": 1.12, "+1/0": 1.22, "0/−1": 3.07}, "DD-PBE0": {"+2/+1": 1.46, "+1/0": 1.55, "0/−1": 3.41}}, "methods_agree_on": {"the_stablest_charge": true, "the_sign_from_its_crystal": true, "the_sign_from_the_free_atom": true}, "by_charge": {"−1": {"mean_from_its_crystal_eV": {"r²SCAN": 1.66, "r²SCAN+rVV10": 1.57, "PBEsol": 1.66}, "mean_from_the_free_atom_eV": {"r²SCAN": -2.43, "r²SCAN+rVV10": -2.87, "PBEsol": -2.78, "HSE06": -1.36, "DD-PBE0": -1.38}, "r²SCAN_lowest_sites": {"cell 1": {"from_its_crystal_eV": 1.36, "charge_correction_in_that_eV": 0.18, "film's_bonds_changed": {"broken": {"Si–N": 1}}, "neighbours_Å": "Si 2.28, N 2.50, N 2.64, Si 2.77", "guest's_Bader_charge_e": -0.15, "cell's_moment_μB": 1.0, "guest's_Hirshfeld_moment_μB": 0.5, "highest_filled_level": {"over_the_film's_valence_edge_eV": 1.77, "share_on_the_guest": 0.44}, "lowest_empty_level": {"over_the_film's_valence_edge_eV": 2.64, "share_on_the_guest": 0.49}, "atoms_within_3.6_Å_of_the_guest_xyz": "Si -2.00 1.09 -0.02; N 2.14 -1.23 0.39; N 1.54 1.80 -1.17; N 0.50 2.35 1.36; Si 1.24 -1.61 1.89; N -0.25 -2.36 1.46; N 0.82 -0.14 2.70; N -1.73 -2.17 -1.16; N -1.61 2.24 -1.25; Si -0.56 -3.02 -0.12; Si 1.52 1.41 2.45; N -0.46 0.78 -3.15; Si 1.13 1.34 -2.82; Si 1.22 3.09 -0.03; N -3.39 0.03 -0.58; Si 2.38 -2.39 -0.92; Si -3.11 -1.67 -0.19; Si -1.08 2.59 2.18"}, "cell 2": {"from_its_crystal_eV": 2.03, "charge_correction_in_that_eV": 0.27, "film's_bonds_changed": {"broken": {"Si–N": 6}, "made": {"Si–N": 5}}, "neighbours_Å": "N 2.05, N 2.15, Si 2.32, N 2.48, Si 3.00", "guest's_Bader_charge_e": -0.18, "cell's_moment_μB": 1.0, "guest's_Hirshfeld_moment_μB": 0.26, "highest_filled_level": {"over_the_film's_valence_edge_eV": 2.83, "share_on_the_guest": 0.27}, "lowest_empty_level": {"over_the_film's_valence_edge_eV": 3.69, "share_on_the_guest": 0.26}, "atoms_within_3.6_Å_of_the_guest_xyz": "N 0.71 1.91 -0.25; N -0.77 -2.00 0.13; Si 1.59 -0.31 1.66; N -1.84 0.16 1.66; Si -1.51 -1.59 -1.40; Si 1.95 1.37 -1.41; Si -1.97 -1.54 1.36; Si 0.82 -2.74 0.29; Si 1.33 -1.41 -2.30; Si -0.32 2.61 -1.54; N -0.35 -1.37 -2.72; N 2.42 -0.17 -1.91; N 0.65 0.14 3.02; N -2.96 -0.67 -1.02; N 1.99 -2.04 1.48; N -1.91 2.09 -1.61; N 1.55 -2.71 -1.24; Si 0.96 3.10 0.94; Si -1.08 -0.23 3.29; N 0.96 2.09 -2.61; N 3.04 0.70 1.67"}, "cell 3": {"from_its_crystal_eV": 2.11, "charge_correction_in_that_eV": 0.19, "film's_bonds_changed": {"broken": {"Si–N": 1}}, "neighbours_Å": "N 2.14, N 2.15, Si 2.33, Si 3.07", "guest's_Bader_charge_e": -0.09, "cell's_moment_μB": 1.0, "guest's_Hirshfeld_moment_μB": 0.01, "atoms_within_3.6_Å_of_the_guest_xyz": "N 1.08 -0.80 1.66; N -1.15 -0.01 -1.82; Si 0.10 1.32 -1.92; N 1.07 -1.75 -1.82; Si -0.54 -1.56 -2.22; Si -0.26 -1.04 2.60; N -2.81 -0.77 0.23; N 1.54 2.09 -1.60; Si -2.13 -2.20 0.11; N -1.23 0.36 2.83; N -1.04 -2.55 1.69; N 2.80 1.77 0.53; N -1.43 -2.73 -1.39; N -1.28 2.43 -2.04; Si 2.99 1.37 -1.11; Si -2.35 1.08 -2.35; Si 1.96 -0.66 -2.83; N 0.84 0.49 -3.37; Si 2.29 -1.94 1.95"}, "cell 4": {"from_its_crystal_eV": 1.14, "film's_bonds_changed": {"broken": {"Si–N": 4}, "made": {"Si–N": 3}}, "neighbours_Å": "N 2.06, N 2.06, Si 2.32, Si 2.44, N 2.69", "guest's_Bader_charge_e": -0.13, "cell's_moment_μB": 1.0, "guest's_Hirshfeld_moment_μB": 0.01, "atoms_within_3.6_Å_of_the_guest_xyz": "N 1.10 -1.56 0.77; N -1.52 1.00 -0.97; Si -0.89 -1.73 1.27; Si -1.59 -0.76 -1.68; N 1.94 1.51 1.10; Si 1.85 -2.18 -0.66; Si -2.38 1.78 0.33; N -1.86 1.34 1.96; N 1.86 -1.20 -2.15; N -0.77 -2.33 -1.98; N 2.18 1.57 -1.66; Si 1.83 -1.30 2.32; N -0.80 -0.23 -3.17; N -2.54 -2.01 0.65; N 1.05 -0.05 3.18; N -1.19 -1.28 2.92; Si -1.33 2.10 -2.33; Si 1.44 1.55 2.68; Si 2.55 2.35 -0.17; Si 0.39 -1.58 -3.20"}}}, "0": {"mean_from_its_crystal_eV": {"r²SCAN": 0.96, "r²SCAN+rVV10": 0.87, "PBEsol": 0.99}, "mean_from_the_free_atom_eV": {"r²SCAN": -3.13, "r²SCAN+rVV10": -3.57, "PBEsol": -3.45, "HSE06": -2.28, "DD-PBE0": -2.29}, "r²SCAN_lowest_sites": {"cell 1": {"from_its_crystal_eV": 1.41, "film's_bonds_changed": {"broken": {"Si–N": 1}}, "neighbours_Å": "Si 2.25, N 2.53, Si 2.91", "guest's_Bader_charge_e": -0.08, "cell's_moment_μB": 0, "lowest_empty_level": {"over_the_film's_valence_edge_eV": 1.78, "share_on_the_guest": 0.43}, "atoms_within_3.6_Å_of_the_guest_xyz": "Si -1.96 1.10 -0.10; N 0.64 2.12 1.23; N 2.33 -1.35 0.32; N 1.75 1.67 -1.26; N -0.06 -2.42 1.36; N 1.00 -0.27 2.61; N -1.34 2.11 -1.32; Si 1.45 -1.73 1.83; N -1.49 -2.22 -1.20; Si -0.35 -3.15 -0.19; Si 1.72 1.28 2.38; N -3.19 -0.08 -0.63; Si 1.42 2.96 -0.12; N -0.24 0.67 -3.22; Si -0.87 2.46 2.13; Si -2.90 -1.80 -0.24; N -2.28 2.28 1.17; Si 1.36 1.23 -2.91; N -2.75 -1.64 1.47"}, "cell 2": {"from_its_crystal_eV": 0.95, "film's_bonds_changed": {"broken": {"Si–N": 6}, "made": {"Si–N": 5}}, "neighbours_Å": "N 2.01, N 2.17, Si 2.29, N 2.38", "guest's_Bader_charge_e": -0.14, "cell's_moment_μB": 0, "highest_filled_level": {"over_the_film's_valence_edge_eV": 0.68, "share_on_the_guest": 0.46}, "lowest_empty_level": {"over_the_film's_valence_edge_eV": 2.94, "share_on_the_guest": 0.3}, "atoms_within_3.6_Å_of_the_guest_xyz": "N 0.80 1.80 -0.38; N -0.71 -2.05 0.01; Si 1.65 -0.41 1.54; N -1.83 0.05 1.52; Si -1.48 -1.77 -1.53; Si -1.94 -1.64 1.23; Si 2.04 1.29 -1.56; N 0.67 0.06 2.84; Si 0.85 -2.86 0.13; Si -0.25 2.52 -1.69; N 2.45 -0.28 -1.99; N -0.32 -1.44 -2.81; N 2.02 -2.10 1.28; Si 1.38 -1.51 -2.45; N -2.87 -0.77 -1.18; N -1.83 1.95 -1.74; Si 1.02 3.02 0.79; Si -1.07 -0.33 3.15; N 3.07 0.59 1.50; N 1.56 -2.82 -1.40; N -1.16 -2.01 2.69; N 1.03 2.00 -2.76"}, "cell 3": {"from_its_crystal_eV": 1.23, "film's_bonds_changed": "none", "neighbours_Å": "N 2.15, N 2.20, Si 2.33", "guest's_Bader_charge_e": -0.05, "cell's_moment_μB": 0, "highest_filled_level": {"over_the_film's_valence_edge_eV": 0.97, "share_on_the_guest": 0.6}, "atoms_within_3.6_Å_of_the_guest_xyz": "N -1.10 -0.09 -1.84; N 1.09 -0.99 1.64; Si 0.21 1.13 -2.02; Si -0.50 -1.69 -2.20; N 1.11 -1.89 -1.79; N -2.71 -0.92 0.23; Si -0.22 -1.22 2.61; N 1.61 1.93 -1.61; N -1.17 0.20 2.88; Si -2.09 -2.38 0.13; N 2.85 1.59 0.54; N -1.01 -2.73 1.71; Si 3.05 1.19 -1.10; N -1.39 -2.86 -1.38; Si -2.29 0.92 -2.50; N 0.93 0.28 -3.38; Si 1.83 2.81 1.24; Si 2.04 -0.87 -2.82"}, "cell 4": {"from_its_crystal_eV": 0.28, "film's_bonds_changed": {"broken": {"Si–N": 2}, "made": {"Si–N": 1}}, "neighbours_Å": "N 2.14, N 2.17, Si 2.23, N 2.48, N 2.58", "guest's_Bader_charge_e": -0.16, "cell's_moment_μB": 0, "highest_filled_level": {"over_the_film's_valence_edge_eV": 0.47, "share_on_the_guest": 0.47}, "lowest_empty_level": {"over_the_film's_valence_edge_eV": 2.9, "share_on_the_guest": 0.35}, "atoms_within_3.6_Å_of_the_guest_xyz": "N 0.14 -0.97 1.90; N 0.35 1.29 -1.71; Si -1.86 1.19 0.34; N 1.27 -2.10 -0.34; N 2.04 1.51 0.44; Si 0.53 -2.44 1.19; Si 1.17 2.54 -0.64; N -1.29 1.93 1.79; Si 1.39 0.18 -2.63; Si 0.53 -2.60 -1.82; N -2.01 2.36 -0.90; Si -1.13 2.03 -2.35; N 0.78 -1.41 -3.01; Si 1.03 -0.42 3.24; N -3.42 0.43 0.52; N 2.97 0.20 -1.90"}}}, "+1": {"mean_from_its_crystal_eV": {"r²SCAN": 2.08, "r²SCAN+rVV10": 1.97, "PBEsol": 1.94}, "mean_from_the_free_atom_eV": {"r²SCAN": -2.02, "r²SCAN+rVV10": -2.47, "PBEsol": -2.5, "HSE06": -1.34, "DD-PBE0": -1.36}, "r²SCAN_lowest_sites": {"cell 1": {"from_its_crystal_eV": 2.69, "charge_correction_in_that_eV": 0.19, "film's_bonds_changed": "none", "neighbours_Å": "N 2.13, N 2.17, N 2.39, Si 2.43, N 2.49, Si 2.78", "guest's_Bader_charge_e": 0.27, "cell's_moment_μB": 1.0, "guest's_Hirshfeld_moment_μB": 0.48, "highest_filled_level": {"over_the_film's_valence_edge_eV": -0.07, "share_on_the_guest": 0.34}, "lowest_empty_level": {"over_the_film's_valence_edge_eV": 0.9, "share_on_the_guest": 0.45}, "atoms_within_3.6_Å_of_the_guest_xyz": "N 1.54 0.31 -1.43; N -1.42 -1.30 1.00; N -2.19 -0.31 -0.91; Si -1.37 -1.87 -0.74; N 1.25 -1.38 1.65; Si -0.37 -1.35 2.33; Si 1.08 -1.23 -2.23; Si 2.21 0.20 1.68; N -1.09 2.39 1.06; N 1.91 1.93 1.32; N -0.48 -1.97 -2.25; Si -2.93 -0.47 0.72; N -0.50 0.29 3.03; Si 3.04 -0.55 -0.94; Si 0.44 2.77 1.65; Si 1.50 1.90 -2.18; N 2.29 -2.06 -1.30; Si -1.74 1.51 2.48; Si -2.62 0.82 -2.13"}, "cell 2": {"from_its_crystal_eV": 2.2, "charge_correction_in_that_eV": 0.14, "film's_bonds_changed": {"broken": {"Si–N": 6}, "made": {"Si–N": 5}}, "neighbours_Å": "N 2.02, N 2.15, N 2.21, Si 2.38", "guest's_Bader_charge_e": 0.21, "cell's_moment_μB": 1.0, "guest's_Hirshfeld_moment_μB": 0.49, "highest_filled_level": {"over_the_film's_valence_edge_eV": -0.54, "share_on_the_guest": 0.28}, "lowest_empty_level": {"over_the_film's_valence_edge_eV": 0.43, "share_on_the_guest": 0.47}, "atoms_within_3.6_Å_of_the_guest_xyz": "N 0.84 1.78 -0.43; N -0.64 -2.05 -0.06; N -1.68 0.00 1.43; Si 1.76 -0.43 1.55; Si -1.44 -1.77 -1.60; Si -1.87 -1.73 1.19; N 0.75 0.05 2.80; Si 2.10 1.32 -1.62; Si 0.91 -2.90 0.06; Si -0.20 2.52 -1.76; N 2.43 -0.31 -1.90; N -2.82 -0.77 -1.24; N 2.07 -2.11 1.20; N -1.77 1.94 -1.80; N -0.27 -1.43 -2.86; Si 1.43 -1.54 -2.51; Si -0.96 -0.37 3.11; Si 1.08 3.02 0.74; N -1.06 -2.04 2.64; N 3.15 0.57 1.44; N 1.60 -2.86 -1.47"}, "cell 3": {"from_its_crystal_eV": 1.84, "charge_correction_in_that_eV": 0.19, "film's_bonds_changed": "none", "neighbours_Å": "N 2.07, N 2.18, N 2.52", "guest's_Bader_charge_e": 0.41, "cell's_moment_μB": 1.0, "guest's_Hirshfeld_moment_μB": 0.63, "highest_filled_level": {"over_the_film's_valence_edge_eV": -0.09, "share_on_the_guest": 0.42}, "lowest_empty_level": {"over_the_film's_valence_edge_eV": 1.03, "share_on_the_guest": 0.6}, "atoms_within_3.6_Å_of_the_guest_xyz": "N 1.06 -0.67 1.65; N -1.07 0.34 -1.87; N 1.05 -1.46 -1.76; Si -0.56 -1.33 -2.25; N -2.65 -0.51 0.18; Si 0.14 1.54 -2.27; Si -0.28 -0.90 2.61; Si -2.12 -2.03 0.10; N -1.05 -2.39 1.68; N -1.21 0.54 2.82; N 1.49 2.21 -1.63; N -1.45 -2.51 -1.43; N 2.80 1.92 0.50; Si 1.86 -2.78 -0.93; Si 2.29 -1.80 1.92; Si 2.01 -0.51 -2.87; Si 2.99 1.52 -1.14; N 2.94 -2.06 0.30"}, "cell 4": {"from_its_crystal_eV": 1.57, "charge_correction_in_that_eV": 0.19, "film's_bonds_changed": {"broken": {"Si–N": 2}, "made": {"Si–N": 1}}, "neighbours_Å": "N 2.05, N 2.19, Si 2.34, N 2.39, N 2.52", "guest's_Bader_charge_e": 0.21, "cell's_moment_μB": 1.0, "guest's_Hirshfeld_moment_μB": 0.44, "lowest_empty_level": {"over_the_film's_valence_edge_eV": 0.26, "share_on_the_guest": 0.43}, "atoms_within_3.6_Å_of_the_guest_xyz": "N 0.12 -1.06 1.75; N 0.26 1.19 -1.82; Si -2.02 1.16 0.21; N 1.90 1.41 0.30; N 1.15 -2.19 -0.48; N -1.33 1.80 1.63; Si 0.46 -2.57 1.05; Si 1.08 2.49 -0.80; Si 1.30 0.09 -2.77; N -2.10 2.28 -1.05; Si 0.98 -0.51 3.13; Si 0.43 -2.71 -1.97; Si -1.22 1.94 -2.50; Si 2.27 1.86 1.89; N 2.88 0.10 -2.04; N -3.50 0.31 0.36; N 0.67 -1.50 -3.14"}}}, "+2": {"mean_from_its_crystal_eV": {"r²SCAN": 3.35, "r²SCAN+rVV10": 3.22, "PBEsol": 2.99}, "mean_from_the_free_atom_eV": {"r²SCAN": -0.75, "r²SCAN+rVV10": -1.22, "PBEsol": -1.45, "HSE06": -0.31, "DD-PBE0": -0.32}, "r²SCAN_lowest_sites": {"cell 1": {"from_its_crystal_eV": 4.04, "charge_correction_in_that_eV": 0.67, "film's_bonds_changed": {"broken": {"Si–N": 1}, "made": {"Si–N": 1}}, "neighbours_Å": "N 1.96, N 2.02, N 2.04, N 2.44, Si 2.48", "guest's_Bader_charge_e": 0.59, "cell's_moment_μB": 0, "lowest_empty_level": {"over_the_film's_valence_edge_eV": 1.1, "share_on_the_guest": 0.44}, "atoms_within_3.6_Å_of_the_guest_xyz": "N 0.98 1.04 -1.34; N 1.79 0.36 0.87; N -1.70 -0.30 -1.08; N -1.15 -1.83 1.13; Si -1.30 -2.02 -0.58; Si 1.04 0.77 2.42; Si 2.30 1.52 -0.43; N 0.21 -2.72 -1.09; Si 0.66 0.46 -2.87; Si -2.93 0.64 -0.24; N -0.39 1.70 2.48; Si 0.33 -2.23 2.08; N -2.84 0.25 1.40; Si 2.77 -1.09 1.19; N 1.75 -2.46 1.16; N 0.75 -0.86 3.05; Si -1.63 -0.21 -2.85; N -0.19 -1.08 -3.16; Si -1.94 0.91 2.68; N -0.96 1.39 -3.07; Si -2.52 -1.29 2.16; Si -1.49 2.73 -1.81"}, "cell 2": {"from_its_crystal_eV": 2.87, "charge_correction_in_that_eV": 0.35, "film's_bonds_changed": {"broken": {"Si–N": 3}, "made": {"Si–N": 3}}, "neighbours_Å": "N 1.99, N 2.03, N 2.26, N 2.26", "guest's_Bader_charge_e": 0.66, "cell's_moment_μB": 0, "highest_filled_level": {"over_the_film's_valence_edge_eV": -0.61, "share_on_the_guest": 0.36}, "lowest_empty_level": {"over_the_film's_valence_edge_eV": 1.14, "share_on_the_guest": 0.47}, "atoms_within_3.6_Å_of_the_guest_xyz": "N -0.55 -0.71 1.77; N -0.19 0.72 -1.89; N 2.19 0.40 0.42; N -1.61 -1.32 -0.88; Si -1.69 0.02 -2.05; Si -0.23 -2.41 -1.29; N 0.48 -2.83 0.23; Si -0.66 -2.45 1.48; Si 0.77 2.00 -2.17; N 0.66 2.84 1.15; Si 2.21 2.06 1.10; Si -1.94 -0.05 2.60; Si 3.19 0.45 -1.09; Si 2.86 -0.90 1.70; N -1.80 1.63 2.51; N 0.93 -2.19 -2.58; Si 0.21 -1.07 3.40; N 2.40 1.41 -2.25"}, "cell 3": {"from_its_crystal_eV": 3.45, "charge_correction_in_that_eV": 0.78, "film's_bonds_changed": "none", "neighbours_Å": "N 2.02, N 2.11, N 2.21, N 2.56", "guest's_Bader_charge_e": 0.64, "cell's_moment_μB": 0, "highest_filled_level": {"over_the_film's_valence_edge_eV": -0.97, "share_on_the_guest": 0.13}, "lowest_empty_level": {"over_the_film's_valence_edge_eV": 0.02, "share_on_the_guest": 0.48}, "atoms_within_3.6_Å_of_the_guest_xyz": "N -1.78 -0.94 -0.23; N -0.11 -0.09 -2.11; N -0.29 0.09 2.19; N 1.98 -1.11 1.18; Si 0.70 -1.39 2.17; Si -1.21 -2.51 -0.29; Si -2.92 0.28 -0.39; N -2.63 1.22 1.05; Si 1.07 1.11 -2.69; N -0.15 -2.84 1.26; Si 0.39 -1.77 -2.62; Si -2.12 0.31 2.42; Si -1.42 0.84 -2.92; Si 0.67 1.61 2.87; N -0.54 -2.92 -1.81; N 1.98 -1.93 -2.16; N 2.40 1.74 -2.01; N -2.79 1.16 -1.95"}, "cell 4": {"from_its_crystal_eV": 3.03, "charge_correction_in_that_eV": 0.7, "film's_bonds_changed": {"broken": {"Si–N": 1}, "made": {"Si–N": 1}}, "neighbours_Å": "N 1.98, N 2.18, N 2.24, N 2.45", "guest's_Bader_charge_e": 0.7, "cell's_moment_μB": 0, "lowest_empty_level": {"over_the_film's_valence_edge_eV": 0.27, "share_on_the_guest": 0.5}, "atoms_within_3.6_Å_of_the_guest_xyz": "N 0.01 -1.05 1.68; N 0.07 1.18 -1.84; N 1.72 1.42 0.23; N 0.99 -2.17 -0.55; N -1.51 1.78 1.49; Si 0.32 -2.57 0.99; Si 0.91 2.50 -0.88; Si 1.11 0.10 -2.83; Si 0.84 -0.52 3.08; Si 2.12 1.87 1.82; Si 0.27 -2.71 -2.04; Si -2.84 1.88 0.39; N 2.70 0.09 -2.12; Si -1.41 1.93 -2.50; Si 3.03 1.35 -1.02; N -2.31 2.42 -1.10; N 2.30 0.39 2.67; N 0.52 -1.50 -3.21"}}}}, "doubts": ["Some of these results are doubtful; see the notes after them."], "notes_on_the_results": {"doubts": ["At charge −1 in cell 1, the guest binds to or undoes a flaw of the cell's own (N with 4 bonds), which may hold some of the charge, and may be rarer in a real film.", "At charge −1 in cell 2, the guest binds to or undoes a flaw of the cell's own (N with 2 bonds, N with 4 bonds), which may hold some of the charge, and may be rarer in a real film.", "At charge −1 in cell 3, in PBEsol, an electron lies in the film, away from the guest.", "At charge −1 in cell 3, in r²SCAN, r²SCAN+rVV10, HSE06 and DD-PBE0, much of the spin lies in the film, away from the guest.", "At charge −1 in cell 3, the guest binds to or undoes a flaw of the cell's own (N with 2 bonds, N with 4 bonds), which may hold some of the charge, and may be rarer in a real film.", "At charge −1 in cell 4, in r²SCAN, r²SCAN+rVV10, PBEsol, HSE06 and DD-PBE0, much of the spin lies in the film, away from the guest.", "At charge −1 in cell 4, the guest binds to or undoes a flaw of the cell's own (N with 2 bonds, N with 4 bonds, Si with 5 bonds), which may hold some of the charge, and may be rarer in a real film.", "At charge −1 in cell 4, the film ends 0.29 eV lower in r²SCAN once the guest is taken out again, and that gain isn't counted.", "At charge 0 in cell 1, the guest binds to or undoes a flaw of the cell's own (N with 4 bonds), which may hold some of the charge, and may be rarer in a real film.", "At charge 0 in cell 2, the guest binds to or undoes a flaw of the cell's own (N with 2 bonds, N with 4 bonds), which may hold some of the charge, and may be rarer in a real film.", "At charge 0 in cell 3, the guest binds to or undoes a flaw of the cell's own (N with 2 bonds), which may hold some of the charge, and may be rarer in a real film.", "At charge 0 in cell 4, the guest binds to or undoes a flaw of the cell's own (N with 2 bonds, N with 4 bonds), which may hold some of the charge, and may be rarer in a real film.", "At charge 0 in cell 4, a site that was lower only by the film's own settling was passed over.", "At charge +1 in cell 2, the guest binds to or undoes a flaw of the cell's own (N with 2 bonds, N with 4 bonds), which may hold some of the charge, and may be rarer in a real film.", "At charge +1 in cell 3, the guest binds to or undoes a flaw of the cell's own (N with 2 bonds), which may hold some of the charge, and may be rarer in a real film.", "At charge +1 in cell 4, the guest binds to or undoes a flaw of the cell's own (N with 2 bonds, N with 4 bonds), which may hold some of the charge, and may be rarer in a real film.", "At charge +2 in cell 1, the guest binds to or undoes a flaw of the cell's own (N with 2 bonds), which may hold some of the charge, and may be rarer in a real film.", "At charge +2 in cell 2, the guest binds to or undoes a flaw of the cell's own (N with 2 bonds, N with 4 bonds), which may hold some of the charge, and may be rarer in a real film.", "At charge +2 in cell 3, the guest binds to or undoes a flaw of the cell's own (N with 2 bonds), which may hold some of the charge, and may be rarer in a real film.", "At charge +2 in cell 4, the guest binds to or undoes a flaw of the cell's own (N with 2 bonds), which may hold some of the charge, and may be rarer in a real film.", "At charge +2 in cell 4, a site that was lower only by the film's own settling was passed over."]}, "run_times": ["the guest's starting places, by geometry alone, 4 runs: 8 to 31 s each on 4 vCPUs (AMD EPYC 9755, Intel Xeon).", "relaxations with a learned potential, and not DFT, 32 runs (113 atoms): 6 to 27 s each on one shared H100.", "relaxations at each charge, in r²SCAN at the searches' cutoff, in our DFT code, 4 runs (113 atoms): 89 to 135 s each on one H100.", "single points in r²SCAN, then r²SCAN+rVV10, then PBEsol, with the search for lower states, in our DFT code, 20 runs (112 to 113 atoms): 47 to 480 s each on 8 vCPUs (AMD EPYC, AMD EPYC 9755, Intel Xeon, Intel Xeon 6975P-C, Intel Xeon Platinum 8259CL, Intel Xeon Platinum 8488C).", "single points in HSE06, then DD-PBE0, with the search for lower states, in our DFT code, 4 runs (112 atoms): 13 to 22 s each on one H200.", "relaxations of the film with the guest taken out, in r²SCAN at the searches' cutoff, in our DFT code, 11 runs (112 atoms): 83 to 325 s each on 4 vCPUs (AMD EPYC 9755).", "single points in r²SCAN, with the search for lower states, in our DFT code, 10 runs (112 atoms): 33 to 177 s each on 8 vCPUs (AMD EPYC 9755).", "single points in HSE06, then DD-PBE0, with the search for lower states, in our DFT code, 16 runs (113 atoms): 21 to 55 s each on one H100.", "relaxations at each charge, in r²SCAN at the searches' cutoff, in our DFT code, 10 runs (113 atoms): 98 to 835 s each on 4 vCPUs (AMD EPYC 9755).", "the free atom in r²SCAN, in our DFT code (1 atoms): 465 s on 8 vCPUs (AMD EPYC).", "the free atom in r²SCAN+rVV10, in our DFT code (1 atoms): 400 s on 8 vCPUs (AMD EPYC).", "the free atom in PBEsol, in our DFT code (1 atoms): 123 s on 8 vCPUs (AMD EPYC).", "the free atom in HSE06, in our DFT code (1 atoms): 120 s on 8 vCPUs (AMD EPYC).", "the free atom in DD-PBE0, in our DFT code (1 atoms): 157 s on 8 vCPUs (Intel Xeon).", "the guest's own crystal, relaxed in r²SCAN, in our DFT code (1 atoms): 10 s on 8 vCPUs (AMD EPYC).", "the guest's own crystal, relaxed in r²SCAN+rVV10, in our DFT code (1 atoms): 13 s on 8 vCPUs (AMD EPYC).", "the guest's own crystal, relaxed in PBEsol, in our DFT code (1 atoms): 11 s on 8 vCPUs (AMD EPYC)."]}